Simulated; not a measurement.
{"formula": "Zn8TeSe7", "space_group": "F-43m", "property": "Seebeck coefficient against doping and temperature", "of": {"carriers": "holes"}, "method": {"name": "Boltzmann equation at a constant relaxation time, on r²SCAN's bands with spin–orbit coupling", "program": "The DFT code and BoltzTraP2 26.3.1"}, "notes": ["BoltzTraP2 interpolated the bands from 47 k-points that symmetry leaves distinct, and misses further points near the edges by about 1 meV.", "Each mass is that of one parabolic band with as many holes and the same conductivity or Seebeck coefficient.", "While one sign of carrier conducts, the coefficient depends on how the relaxation time changes with energy, and not on its length. The second set of values has scattering in proportion to the density of states, which in doped crystals missed measurements by more, nearly always falling short, and sometimes had the wrong sign.", "The highest power factor is sought among the dopings of 10¹⁷ to 10²¹ per cm³ that give the coefficient the carriers' own sign, and leave the Fermi level within 0.5 eV of the gap.", "Doping only moves the Fermi level in the static crystal's bands, which is crude at 10²¹ per cm³. Phonon drag and polarons are left out, and whether the crystal can be so doped or so heated isn't calculated.", "The remaining notes are on the crystal's structure and ground state.", "The gap in r²SCAN is typically 20 to 30% too narrow, by our tests.", "With spin–orbit coupling a gap in r²SCAN is usually too narrow, so it needn't be nearer the real one than the gap without."], "caution": "Some of these results are doubtful; see the notes after them.", "structure": {"cell": {"a": 11.449}, "sites": [["Zn", "16e", 0.1299, 0.1299, 0.1299], ["Zn", "16e", 0.6247, 0.6247, 0.6247], ["Te", "4a", 0, 0, 0], ["Se", "4b", 0.5, 0.5, 0.5], ["Se", "24g", 0.5005, 0.25, 0.25]], "relaxed_in": "r²SCAN", "starting_structure": "an ordered model of a disordered alloy, made by putting other elements into a structure from the Materials Project or the Crystallography Open Database and relaxing it with the learned potential PET-OMat"}, "values": {"net_doping_per_cm3": [1e+18, 1e+19, 1e+20, 1e+21], "seebeck_coefficient_microvolt_per_K": {"300 K": [487, 292, 122, 40], "600 K": [587, 390, 204, 74], "900 K": [649, 451, 259, 102]}, "seebeck_coefficient_with_scattering_by_density_of_states_microvolt_per_K": {"300 K": [429, 236, 77, 8], "600 K": [521, 325, 141, 24], "900 K": [575, 380, 189, 45]}, "conductivity_over_relaxation_time_1e18_per_ohm_m_s": {"300 K": [0.044, 0.44, 4.1, 31], "600 K": [0.04, 0.4, 3.8, 30], "900 K": [0.036, 0.35, 3.4, 28]}, "undoped_seebeck_coefficient_microvolt_per_K": {"900 K": -543}, "undoped_seebeck_coefficient_with_scattering_by_density_of_states_microvolt_per_K": {"900 K": -801}, "undoped_conductivity_over_relaxation_time_1e18_per_ohm_m_s": {"900 K": 0.00063}, "undoped_carriers_of_each_sign_per_cm3": {"900 K": 3000000000000000.0}, "fermi_level_below_the_valence_band_top_eV": {"300 K": [-0.08, -0.02, 0.07, 0.29], "600 K": [-0.22, -0.1, 0.04, 0.28], "900 K": [-0.39, -0.21, -0.02, 0.26]}, "conductivity_mass_in_electron_masses": {"300 K": [0.63, 0.64, 0.68, 0.91], "600 K": [0.71, 0.71, 0.74, 0.95], "900 K": [0.79, 0.8, 0.82, 1.0]}, "seebeck_mass_in_electron_masses": {"300 K": [0.95, 0.96, 1.0, 1.4], "600 K": [1.0, 1.0, 1.1, 1.3], "900 K": [1.1, 1.1, 1.1, 1.2]}, "highest_power_factor_over_relaxation_time_1e10_W_per_m_K2_s": {"300 K": 6.2, "600 K": 19, "900 K": 32}, "doping_at_that_power_factor_per_cm3": {"300 K": 9e+19, "600 K": 4e+20, "900 K": 5e+20}, "seebeck_coefficient_at_that_power_factor_microvolt_per_K": {"300 K": 129, "600 K": 119, "900 K": 143}, "gap_of_these_bands_eV": 1.44}, "ground_state": {"method": "r²SCAN", "program": "dft", "energy_above_hull_meV_per_atom": 13, "magnetic_order": "none"}, "notes_on_the_results": {"notes": ["The bands have a gap of 1.44 eV, against a gap of 1.60 eV without spin–orbit coupling.", "Within 0.3 eV of their top, the valence bands have maxima at Γ (one valley, shared by 2 bands).", "The undoped values hang on the gap, and the coefficient above all on the assumption that electrons and holes have the same relaxation time. At 900 K they hold only for a perfect crystal, since a real one's defects can outnumber so few carriers. At 900 K the coefficient can be tens of μV/K off, since the sums count no state over 18 kT from the Fermi level. At 300 and 600 K the gap is too wide for the sums to give them."], "on_the_method": {"known_error": "In our only tests with gaps over 1 eV in r²SCAN, on three oxides and TiCoSb, whose gaps reach 2.2 eV, it fell short of all 14 measured coefficients, typically by a third."}}, "run_times": {"this_property": ["r²SCAN+SOC single point with band energies, 4 runs (16 atoms, 3×3×3 k-mesh): from 15 s (bands at 7 k-points) to 35 s (bands at 36 k-points) on 16 vCPUs (AMD EPYC), summing to 89 s.", "BoltzTraP2, band interpolation and Boltzmann transport (16 atoms, 24 bands, 47 irreducible k-points): 8 s on 4 vCPUs (AMD EPYC).", "BoltzTraP2, band interpolation and search for valleys (16 atoms, 24 bands, 47 irreducible k-points): 7 s on 4 vCPUs (AMD EPYC).", "Together these used 25 vCPU-minutes."]}}